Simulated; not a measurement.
{"formula": "CaIrInSn", "space_group": "Amm2", "property": "optical response and colour of a metal", "method": {"name": "r²SCAN", "program": "dft", "known_error": "In our tests on 21 metals, its reflectance near 633 nm missed the measured one by 4 percentage points in the median, but by 19 to 28 in copper, TiN and AuAl₂, and in an earlier test by 38 in VN."}, "notes": ["The spectrum is that of independent particles, without local fields or spin–orbit coupling. The free electrons' damping isn't calculated, but taken as 0.1 eV. The transitions between bands are smeared by 0.1 eV, and their lifetimes, which would smooth peaks and dips, are left out.", "A reflectance is a flat surface's at normal incidence, and the colour is that of its mirror reflection in daylight. They and ε are means over polarisations. The film is free-standing and has that mean ε, and the sunlight is AM1.5G. The sphere is far smaller than the wavelength, and a value for a range is a mean over photon energy.", "The lowest plasmon is taken as the first energy at which ε₁ rises through zero with an ε₂ under 2, or under 5 if that zero is sharp. The strongest peak of energy loss can lie far higher. Over 8 eV ε₁ often grazes zero, so the plasmon can be many eV wide, and another zero could have counted. Its energy hasn't been tested against measurement."], "structure": {"cell": {"a": 7.695, "b": 4.35, "c": 10.672}, "sites": [["Ca", "2a", 0, 0, 0], ["Ca", "2b", 0.5, 0, 0.134], ["Ir", "2a", 0, 0, 0.2783], ["Ir", "2b", 0.5, 0, 0.8513], ["In", "4c", 0.3007, 0, 0.423], ["Sn", "4c", 0.2009, 0, 0.7171]], "relaxed_in": "r²SCAN", "starting_structure": "a calculated one from the Open Quantum Materials Database"}, "values": {"unscreened_plasma_energy_of_free_electrons_eV": 4.25, "least_unscreened_plasma_energy_over_polarisations_eV": 3.3, "polarisation_of_plasmon_and_onset": "along b", "lowest_plasmon_eV": 13.19, "interband_onset_eV": null, "reflectance_percent": {"450 nm": 43, "550 nm": 45, "633 nm": 50, "650 nm": 51}, "permittivity_at_633_nm": {"ε1": -0.04, "ε2": 14}, "interband_ε2": {"0.5 eV": 51, "0.75 eV": 37, "1 eV": 20, "1.25 eV": 18, "1.5 eV": 18, "2 eV": 13, "3 eV": 13, "5 eV": 7.8}, "plasmonic_quality_−ε1/ε2_at_633_nm": 0.0, "colour_CIELAB": {"L*": 73, "a*": 3, "b*": 2, "C*": 4}, "sunlight_absorbed_by_an_opaque_piece_percent": 45, "daylight_through_a_10_nm_film_percent": 33, "width_of_hyperbolic_range_eV": 0.0, "absorption_of_a_small_sphere_in_water_um2_per_um3": {"400 to 700 nm": 18, "700 to 1350 nm": 6.8}, "mean_interband_ε2_from_800_to_2500_nm": 27}, "ground_state": {"method": "r²SCAN", "program": "dft", "energy_above_hull_meV_per_atom": 0, "magnetic_order": "none"}, "notes_on_the_results": {"notes": ["The free electrons' plasma energy is 4.25 eV (4.4 along a, 4.9 along b and 3.3 along c). The plasmon is given for light polarised along b, where the crystal conducts best. That polarisation's ε₁ first rises through zero at 1.39 eV, but with an ε₂ of 21 that is too damped to count as a plasmon. The lowest zero that is sharp, or has little loss, is the plasmon at 13.19 eV.", "For light polarised along b, the ε₂ of the transitions between bands is already over 1 at 0.3 eV, the lowest energy that is looked at, so no onset is given. A clear window, in which it stays under 1 just above the plasmon, is looked for only where the plasmon lies under 5 eV.", "At 633 nm, by axis, ε is −1.6 + 12i along a, −4.9 + 12i along b and 6.4 + 17i along c. Depending on the polarisation, it reflects 49% along a, 55% along b and 46% along c, a contrast of 9 points.", "The absorption of a small sphere of it in water has no strong, clear peak between 0.5 and 5 eV, but rises to 61 μm² per μm³ by 5 eV. The sphere's plasmon needs ε₁ near −3.5 and a small ε₂.", "From 0.93 eV to 2.33 eV, ε₁ is negative for one polarisation and positive for another, and that is the widest of several such stretches. But to count as hyperbolic it has to be larger in size than ε₂ in both, and no such range is 0.05 eV wide. Within that stretch it comes nearest at 1.67 eV, where ε is −6.1 + 14i along a, −7.2 + 20i along b and 6.8 + 15i along c."]}, "run_times": {"this_property": ["r²SCAN single point with independent-particle optics (8 atoms, 320 k-points, 80-point k-mesh for the optics, 127 bands, k·p interpolation between the k-points): 1.9 min on 4 vCPUs (AMD EPYC)."]}}